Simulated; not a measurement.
{"formula": "LiTl5Br6", "space_group": "C2/m", "property": "electric field gradients and quadrupole couplings", "method": {"name": "r²SCAN+rVV10", "program": "dft", "known_error": "In our tests on 74 crystals, 83 quadrupole couplings of various elements lay typically 10% from the measured ones, and within 25% four times in five, though small ones can be far off."}, "notes": ["The gradients are for atoms at rest. Vzz is the tensor's principal value of largest size. A coupling is the size of eQVzz/h, for the isotope's tabulated quadrupole moment Q (Stone, IAEA, INDC(NDS)-0833, 2021). A site's number counts its element's sites in the structure's order.", "Spin–orbit coupling is left out, which can move the gradients at and beside Tl. In our tests it moved some heavy elements' by next to nothing, and Bi's in Bi₂Se₃ by over half.", "We haven't compared a gradient at Tl1, Tl2 and Tl3 with measurement, so the known error doesn't cover it.", "The remaining notes are on the crystal's structure and ground state.", "Without spin–orbit coupling, the gap in r²SCAN+rVV10 of a halide of Tl or Pb is typically about 10% too narrow.", "With spin–orbit coupling a gap in r²SCAN+rVV10 is usually too narrow, so it needn't be nearer the real one than the gap without."], "caution": "Some of these results are doubtful; see the notes after them.", "structure": {"cell": {"a": 8.057, "b": 13.157, "c": 7.791, "beta": 108.44}, "sites": [["Li", "2a", 0, 0, 0], ["Tl", "2d", 0, 0.5, 0.5], ["Tl", "4g", 0, 0.3409, 0], ["Tl", "4h", 0, 0.1828, 0.5], ["Br", "4i", 0.2135, 0, 0.7355], ["Br", "8j", 0.2119, 0.1465, 0.2139]], "relaxed_in": "r²SCAN+rVV10", "starting_structure": "a calculated one from the Alexandria database"}, "values": {"sites": {"Li": {"Vzz_1e21_V_per_m2": 0.075, "asymmetry": 0.12, "isotope": "7Li", "quadrupole_coupling_size_MHz": 0.072, "highest_NQR_line_MHz": 0.036}, "Tl1": {"Vzz_1e21_V_per_m2": -8.26, "asymmetry": 0.07}, "Tl2": {"Vzz_1e21_V_per_m2": 3.85, "asymmetry": 0.59}, "Tl3": {"Vzz_1e21_V_per_m2": 4.12, "asymmetry": 0.28}, "Br1": {"Vzz_1e21_V_per_m2": -2.45, "asymmetry": 0.96, "Vzz_axis": "towards a neighbouring Li", "isotope": "79Br", "quadrupole_coupling_size_MHz": 18.3, "highest_NQR_line_MHz": 10.5}, "Br2": {"Vzz_1e21_V_per_m2": -1.83, "asymmetry": 0.73, "Vzz_axis": "at 38° to its shortest bond (to Li)", "isotope": "79Br", "quadrupole_coupling_size_MHz": 13.6, "highest_NQR_line_MHz": 7.4}}}, "ground_state": {"method": "r²SCAN+rVV10", "program": "dft", "energy_above_hull_meV_per_atom": 47, "magnetic_order": "none"}, "notes_on_the_results": {"notes": ["By Löwdin's projections, Br1's p orbital along the axis of Vzz holds 1.85 electrons, and the two across it 1.77 each on average; Br2's p orbital along the axis of Vzz holds 1.83 electrons, and the two across it 1.79 each on average. These counts move charge from anions to cations, so they compare only between sites with like neighbours, and to about 0.03 electron. In our tests an imbalance of under 0.2 electron followed the gradient poorly.", "Where the asymmetry is near 1, Vzz's sign and axis say little."]}, "run_times": {"this_property": ["r²SCAN+rVV10 single point with electric field gradients (12 atoms, 96 k-points): 12 s on 16 vCPUs (Intel Xeon).", "r²SCAN+rVV10 single point (12 atoms, 96 k-points): 13 s on 16 vCPUs (Intel Xeon).", "Together these used 6.7 vCPU-minutes."]}}